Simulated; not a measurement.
{"formula": "BaMoO4", "space_group": "I4_1/a", "property": "the elastic constants, and the bulk, shear and Young's moduli", "method": {"name": "small strains, starting from the crystal as relaxed in PBE+D3", "program": "our DFT code", "run_in": "PBE+D3", "as_run": ["Our DFT code strained the relaxed crystal, in PBE+D3."], "in_general": "The cell is strained slightly along each independent direction, its atoms are relaxed, and the elastic constants are read from the stresses, in the ground state's own method and magnetic order. The moduli are Hill's means for a dense polycrystal at 0 K. They say how a perfect crystal gives at first, and nothing of when it yields or breaks. Our DFT code, VASP or ABINIT gives the forces and stresses, and our own scripts fit the constants to them. Outside our DFT code they also relax the atoms, and they correct VASP's stress for its cutoff."}, "notes": ["Our DFT code strained the relaxed crystal, in PBE+D3."], "values": {"bulk_modulus_in_GPa": 60, "shear_modulus_in_GPa": 25, "Young's_modulus_in_GPa": 66}, "structure": {"origin_choice": 2, "cell": {"a": 5.614, "c": 12.783}, "sites": [["Ba", "4a", 0, 0.25, 0.125], ["Mo", "4b", 0, 0.25, 0.625], ["O", "16f", 0.121, 0.0161, 0.7026]], "relaxed_in": "PBE+D3", "starting_structure": "a measured one from the Crystallography Open Database"}, "notes_on_the_results": {"notes": ["Elastic constants in GPa (atoms relaxed under strains of about 1%, x along a and y in the plane of a and b): C₁₁ = 93.3, C₁₂ = 52.6, C₁₃ = 42.8, C₃₃ = 82.6, C₄₄ = 27.6, C₆₆ = 32.4, C₁₆ = −10.4.", "A polycrystal, by Hill's mean: bulk modulus 60.3 GPa, shear modulus 24.9 GPa, Young's modulus 65.8 GPa, Poisson's ratio 0.32."]}, "run_times": {"this_calculation": ["Our DFT code, PBE+D3 relaxation in a fixed cell for the elastic constants, 4 runs (12 atoms, 5×5×5 k-mesh, 6 steps): 7 to 28 s each on 16 vCPUs (AMD EPYC), summing to 68 s.", "Our DFT code, PBE+D3 relaxation in a fixed cell for the elastic constants (12 atoms, 5×5×5 k-mesh, 3 steps): 9 s on 4 vCPUs (AMD EPYC).", "Together these used 19 vCPU-minutes."]}}